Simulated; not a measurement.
{"formula": "AuGaSn", "space_group": "F-43m", "property": "plasma frequency and Fermi velocity", "method": {"name": "r²SCAN", "program": "The DFT code and BoltzTraP2 26.3.1", "known_error": "In our tests on 28 metals, its plasma frequencies missed the measured ones by 13% in the median and were mostly too high, most of all in the magnets Fe and FeSn, at 1.7 and 2.6 times the measured."}, "notes": ["BoltzTraP2 interpolated the bands from 120 irreducible k-points. The sums over the Fermi surface are at 300 K, without spin–orbit coupling. The plasma frequency is Drude's, unscreened. All electrons are taken to have one mean free path λ, which isn't calculated. Correlations that make electrons heavier are left out.", "The remaining notes are on the crystal's structure and ground state.", "r²SCAN puts grey tin, the reference for Sn, about 0.1 eV per atom too far below white tin, the metal (against the real difference in Mehl et al., arXiv:2010.07168). So a metal's formation energy can be about 0.1 eV too high for each Sn atom, as our fit to measured intermetallics also finds, with a wide scatter. That changes its energy above the hull only where elemental Sn is a competing phase."], "structure": {"cell": {"a": 6.423}, "sites": [["Au", "4a", 0, 0, 0], ["Ga", "4c", 0.25, 0.25, 0.25], ["Sn", "4d", 0.75, 0.75, 0.75]], "relaxed_in": "r²SCAN", "starting_structure": "a calculated one from the Open Quantum Materials Database"}, "values": {"plasma_frequency_eV": 7.05, "rms_fermi_velocity_1e5_m_per_s": 11.8, "resistivity_times_mean_free_path_1e-16_ohm_m2": 12.0}, "ground_state": {"method": "r²SCAN", "program": "dft", "energy_above_hull_meV_per_atom": 51, "magnetic_order": "none"}, "notes_on_the_results": {"notes": ["On their own k-mesh, these sums have 0.30 states per eV and atom at the Fermi level."]}, "run_times": {"this_property": ["r²SCAN single point with band energies, 3 runs (3 atoms, 9×9×9 k-mesh): from 6 s (bands at 47 k-points) to 18 s (bands at 320 k-points) on 4 vCPUs (AMD EPYC), summing to 35 s.", "BoltzTraP2, band interpolation and Boltzmann transport, 2 runs (3 atoms, 3 bands): 10 s (47 irreducible k-points) and 10 s (120 irreducible k-points) on 4 vCPUs (AMD EPYC).", "Together these used 3.7 vCPU-minutes."]}}